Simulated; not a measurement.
{"material": "amorphous Ta₀.₇La₀.₃O₂.₂ on GaN", "family": "amorphous insulators on GaN and silicon carbide", "design": {"channel": "GaN", "host": "Ta", "guest": "La", "share": 0.3, "nitrogen": 0}, "what": "one periodic stack of amorphous Ta₀.₇La₀.₃O₂.₂ and GaN(0001), with two interfaces", "formula": "Ga120La9Ta21H18N120O75", "method": "Quenched from the melt with the learned potential PET-MAD, and partly relaxed in r²SCAN with the channel's inner planes held. The barriers use this stack's line-up, HSE06 edges for the channel, and dielectric-dependent PBE0 edges for the vibrating glass. The channel is two mirrored halves, whose backs are capped with hydrogen and face each other across a gap.", "check_against_measurements": {"summary": "Barriers for holes were compared with 18 photoemission values from three groups, mostly of simple oxides on GaN. A change of insulator within one group's values was 0.63 eV off, against 1.03 eV for predicting no change, but among the metal oxides alone it was hardly better than predicting no change. Barriers for electrons failed the same check (1.6 eV off, no better than no change), and oxynitrides, the interface's own dipole and the other properties are unchecked.", "properties": {"barrier for holes": {"bar": "missed, with an error in a change of 0.63 eV, where 0.5 was allowed and predicting no change gives 1.03", "least_change_taken_as_resolved": "0.65 eV"}}, "failed": {"barrier for electrons": "an error in a change of 1.63 eV, against a bar of 0.50 and 1.60 for predicting no change"}}, "known_limit": "Against 12 measured cases on GaN and SiC, ten of this method's conduction edges were within about 0.8 eV, as often high as low. MgO's was about 3 eV too low, and that of an oxide of Al and Ti 1.5 eV too high. So a change in the barrier for electrons between insulators was no better than predicting none.", "caveats": ["By our own rule, a cell is partly crystallised if its cations' strongest Bragg peak is over half a perfect crystal's. Glassy ones have 0.15 to 0.4 of it, and some lie between.", "The hybrid's gaps of these glasses can miss those of real films by about 2 eV either way. Silica's is 9.9 eV against a measured 8.9 (Afanas'ev and Stesmans, 2000), and MgO's barriers on GaN are 2.3 eV for holes and 0.1 for electrons, against a measured 1.2 and 2.8 (Supardan and colleagues, 2019)."], "against_photoemission": "This very pair wasn't compared. In the check's Ta₂O₅ on GaN, the insulator's conduction edge over the channel's valence edge is 0.78 eV above one group's measured value, and the barrier for holes is 0.44 eV above one group's measured value. This design may miss by another amount.", "quench_ps": 13.8, "partly_crystallised": false, "strongest_bragg_peak_of_the_cations": 0.284, "barriers_ev": {"electrons": 1.658, "holes": 0.916}, "r2scan_gap_at_one_k_point_ev": 2.409, "largest_force_left_ev_angstrom": 0.252, "structure_from_learned_potential": {"lattice_angstrom": [[9.567, 5.524, 0.0], [-9.567, 5.524, 0.0], [0.0, 0.0, 45.117]], "sites_fractional": [["Ga", 0.9978, 0.4994, 0.621], ["Ga", 0.1679, 0.8384, 0.6222], ["Ga", 0.0016, 0.0014, 0.6223], ["Ga", 0.163, 0.3334, 0.6222], ["Ga", 0.3337, 0.672, 0.6201], ["Ga", 0.3362, 0.1692, 0.6214], ["Ga", 0.4967, 0.5026, 0.6201], ["Ga", 0.6643, 0.8332, 0.6232], ["Ga", 0.501, 0.0033, 0.6213], ["Ga", 0.6683, 0.3349, 0.6196], ["Ga", 0.8257, 0.6619, 0.6224], ["Ga", 0.8336, 0.1686, 0.621], ["N", 0.1646, 0.6695, 0.6084], ["N", 0.3336, 0.0018, 0.6069], ["N", 0.1682, 0.1684, 0.6079], ["N", 0.328, 0.5016, 0.6073], ["N", 0.5019, 0.8376, 0.6072], ["N", 0.5007, 0.337, 0.6076], ["N", 0.665, 0.6689, 0.6073], ["N", 0.8332, 0.9993, 0.6092], ["N", 0.6663, 0.1669, 0.6066], ["N", 0.8328, 0.5021, 0.6068], ["N", 0.9959, 0.8299, 0.6091], ["N", 0.9993, 0.3342, 0.6067], ["Ga", 0.1662, 0.6672, 0.5645], ["Ga", 0.3335, 0.0002, 0.5641], ["Ga", 0.167, 0.1671, 0.5646], ["Ga", 0.332, 0.4998, 0.5641], ["Ga", 0.501, 0.8343, 0.5642], ["Ga", 0.4999, 0.3336, 0.5641], ["Ga", 0.6669, 0.6674, 0.5643], ["Ga", 0.8331, 0.9995, 0.565], ["Ga", 0.6665, 0.1662, 0.5638], ["Ga", 0.8334, 0.5007, 0.5639], ["Ga", 0.9994, 0.8325, 0.565], ["Ga", 0.0002, 0.3334, 0.564], ["N", 0.0, 0.5, 0.5501], ["N", 0.1667, 0.8333, 0.5501], ["N", 0.0, 0.0, 0.5501], ["N", 0.1667, 0.3333, 0.5501], ["N", 0.3333, 0.6667, 0.5501], ["N", 0.3333, 0.1667, 0.5501], ["N", 0.5, 0.5, 0.5501], ["N", 0.6667, 0.8333, 0.5501], ["N", 0.5, 0.0, 0.5501], ["N", 0.6667, 0.3333, 0.5501], ["N", 0.8333, 0.6667, 0.5501], ["N", 0.8333, 0.1667, 0.5501], ["Ga", 0.0, 0.5, 0.5067], ["Ga", 0.1667, 0.8333, 0.5067], ["Ga", 0.0, 0.0, 0.5067], ["Ga", 0.1667, 0.3333, 0.5067], ["Ga", 0.3333, 0.6667, 0.5067], ["Ga", 0.3333, 0.1667, 0.5067], ["Ga", 0.5, 0.5, 0.5067], ["Ga", 0.6667, 0.8333, 0.5067], ["Ga", 0.5, 0.0, 0.5067], ["Ga", 0.6667, 0.3333, 0.5067], ["Ga", 0.8333, 0.6667, 0.5067], ["Ga", 0.8333, 0.1667, 0.5067], ["N", 0.1667, 0.6667, 0.4926], ["N", 0.3333, 1.0, 0.4926], ["N", 0.1667, 0.1667, 0.4926], ["N", 0.3333, 0.5, 0.4926], ["N", 0.5, 0.8333, 0.4926], ["N", 0.5, 0.3333, 0.4926], ["N", 0.6667, 0.6667, 0.4926], ["N", 0.8333, 1.0, 0.4926], ["N", 0.6667, 0.1667, 0.4926], ["N", 0.8333, 0.5, 0.4926], ["N", 0.0, 0.8333, 0.4926], ["N", 1.0, 0.3333, 0.4926], ["Ga", 0.1667, 0.6667, 0.4492], ["Ga", 0.3333, 1.0, 0.4492], ["Ga", 0.1667, 0.1667, 0.4492], ["Ga", 0.3333, 0.5, 0.4492], ["Ga", 0.5, 0.8333, 0.4492], ["Ga", 0.5, 0.3333, 0.4492], ["Ga", 0.6667, 0.6667, 0.4492], ["Ga", 0.8333, 1.0, 0.4492], ["Ga", 0.6667, 0.1667, 0.4492], ["Ga", 0.8333, 0.5, 0.4492], ["Ga", 0.0, 0.8333, 0.4492], ["Ga", 1.0, 0.3333, 0.4492], ["N", 0.0, 0.5, 0.435], ["N", 0.1667, 0.8333, 0.435], ["N", 0.0, 0.0, 0.435], ["N", 0.1667, 0.3333, 0.435], ["N", 0.3333, 0.6667, 0.435], ["N", 0.3333, 0.1667, 0.435], ["N", 0.5, 0.5, 0.435], ["N", 0.6667, 0.8333, 0.435], ["N", 0.5, 0.0, 0.435], ["N", 0.6667, 0.3333, 0.435], ["N", 0.8333, 0.6667, 0.435], ["N", 0.8333, 0.1667, 0.435], ["Ga", 0.0, 0.5, 0.3916], ["Ga", 0.1667, 0.8333, 0.3916], ["Ga", 0.0, 0.0, 0.3916], ["Ga", 0.1667, 0.3333, 0.3916], ["Ga", 0.3333, 0.6667, 0.3916], ["Ga", 0.3333, 0.1667, 0.3916], ["Ga", 0.5, 0.5, 0.3916], ["Ga", 0.6667, 0.8333, 0.3916], ["Ga", 0.5, 0.0, 0.3916], ["Ga", 0.6667, 0.3333, 0.3916], ["Ga", 0.8333, 0.6667, 0.3916], ["Ga", 0.8333, 0.1667, 0.3916], ["N", 0.1667, 0.6667, 0.3774], ["N", 0.3333, 1.0, 0.3774], ["N", 0.1667, 0.1667, 0.3774], ["N", 0.3333, 0.5, 0.3774], ["N", 0.5, 0.8333, 0.3774], ["N", 0.5, 0.3333, 0.3774], ["N", 0.6667, 0.6667, 0.3774], ["N", 0.8333, 1.0, 0.3774], ["N", 0.6667, 0.1667, 0.3774], ["N", 0.8333, 0.5, 0.3774], ["N", 0.0, 0.8333, 0.3774], ["N", 1.0, 0.3333, 0.3774], ["H", 0.3333, 1.0, 0.3548], ["H", 0.1667, 0.1667, 0.3548], ["H", 0.3333, 0.5, 0.3548], ["H", 0.5, 0.8333, 0.3548], ["H", 0.6667, 0.6667, 0.3548], ["H", 0.6667, 0.1667, 0.3548], ["H", 0.8333, 0.5, 0.3548], ["H", 0.0, 0.8333, 0.3548], ["H", 1.0, 0.3333, 0.3548], ["Ga", 0.0008, 0.4994, 0.0006], ["Ga", 0.1683, 0.8365, 0.0006], ["Ga", 0.0021, 0.9994, 1.0], ["Ga", 0.1625, 0.3292, 0.0006], ["Ga", 0.3333, 0.6667, 0.0077], ["Ga", 0.3343, 0.1626, 0.0018], ["Ga", 0.4914, 0.4907, 0.9993], ["Ga", 0.6668, 0.8288, 0.9997], ["Ga", 0.5, 0.0008, 0.9993], ["Ga", 0.6662, 0.3382, 0.9932], ["Ga", 0.8387, 0.6688, 0.0006], ["Ga", 0.8302, 0.1673, 0.002], ["N", 0.1664, 0.6677, 0.0145], ["N", 0.3351, 0.9967, 0.0155], ["N", 0.1682, 0.167, 0.0147], ["N", 0.3288, 0.4974, 0.0147], ["N", 0.5016, 0.8342, 0.0142], ["N", 0.5018, 0.3316, 0.0137], ["N", 0.6637, 0.66, 0.0134], ["N", 0.8322, 0.9988, 0.0136], ["N", 0.6632, 0.1702, 0.0128], ["N", 0.8332, 0.498, 0.0129], ["N", 0.0023, 0.8337, 0.0156], ["N", 0.9988, 0.3322, 0.0154], ["Ga", 0.1648, 0.6669, 0.0584], ["Ga", 0.3337, 0.9995, 0.058], ["Ga", 0.1669, 0.1663, 0.0577], ["Ga", 0.3331, 0.4978, 0.0585], ["Ga", 0.5023, 0.8358, 0.0582], ["Ga", 0.5017, 0.3332, 0.0568], ["Ga", 0.6664, 0.6654, 0.057], ["Ga", 0.8338, 0.9999, 0.0573], ["Ga", 0.6657, 0.1685, 0.0566], ["Ga", 0.8319, 0.4986, 0.0566], ["Ga", 0.0002, 0.8334, 0.058], ["Ga", 0.0001, 0.3332, 0.058], ["N", 0.0, 0.5, 0.0718], ["N", 0.1667, 0.8333, 0.0718], ["N", 0.0, 0.0, 0.0718], ["N", 0.1667, 0.3333, 0.0718], ["N", 0.3333, 0.6667, 0.0718], ["N", 0.3333, 0.1667, 0.0718], ["N", 0.5, 0.5, 0.0718], ["N", 0.6667, 0.8333, 0.0718], ["N", 0.5, 0.0, 0.0718], ["N", 0.6667, 0.3333, 0.0718], ["N", 0.8333, 0.6667, 0.0718], ["N", 0.8333, 0.1667, 0.0718], ["Ga", 0.0, 0.5, 0.1151], ["Ga", 0.1667, 0.8333, 0.1151], ["Ga", 0.0, 0.0, 0.1151], ["Ga", 0.1667, 0.3333, 0.1151], ["Ga", 0.3333, 0.6667, 0.1151], ["Ga", 0.3333, 0.1667, 0.1151], ["Ga", 0.5, 0.5, 0.1151], ["Ga", 0.6667, 0.8333, 0.1151], ["Ga", 0.5, 0.0, 0.1151], ["Ga", 0.6667, 0.3333, 0.1151], ["Ga", 0.8333, 0.6667, 0.1151], ["Ga", 0.8333, 0.1667, 0.1151], ["N", 0.1667, 0.6667, 0.1293], ["N", 0.3333, 1.0, 0.1293], ["N", 0.1667, 0.1667, 0.1293], ["N", 0.3333, 0.5, 0.1293], ["N", 0.5, 0.8333, 0.1293], ["N", 0.5, 0.3333, 0.1293], ["N", 0.6667, 0.6667, 0.1293], ["N", 0.8333, 1.0, 0.1293], ["N", 0.6667, 0.1667, 0.1293], ["N", 0.8333, 0.5, 0.1293], ["N", 0.0, 0.8333, 0.1293], ["N", 1.0, 0.3333, 0.1293], ["Ga", 0.1667, 0.6667, 0.1727], ["Ga", 0.3333, 1.0, 0.1727], ["Ga", 0.1667, 0.1667, 0.1727], ["Ga", 0.3333, 0.5, 0.1727], ["Ga", 0.5, 0.8333, 0.1727], ["Ga", 0.5, 0.3333, 0.1727], ["Ga", 0.6667, 0.6667, 0.1727], ["Ga", 0.8333, 1.0, 0.1727], ["Ga", 0.6667, 0.1667, 0.1727], ["Ga", 0.8333, 0.5, 0.1727], ["Ga", 0.0, 0.8333, 0.1727], ["Ga", 1.0, 0.3333, 0.1727], ["N", 0.0, 0.5, 0.1869], ["N", 0.1667, 0.8333, 0.1869], ["N", 0.0, 0.0, 0.1869], ["N", 0.1667, 0.3333, 0.1869], ["N", 0.3333, 0.6667, 0.1869], ["N", 0.3333, 0.1667, 0.1869], ["N", 0.5, 0.5, 0.1869], ["N", 0.6667, 0.8333, 0.1869], ["N", 0.5, 0.0, 0.1869], ["N", 0.6667, 0.3333, 0.1869], ["N", 0.8333, 0.6667, 0.1869], ["N", 0.8333, 0.1667, 0.1869], ["Ga", 0.0, 0.5, 0.2303], ["Ga", 0.1667, 0.8333, 0.2303], ["Ga", 0.0, 0.0, 0.2303], ["Ga", 0.1667, 0.3333, 0.2303], ["Ga", 0.3333, 0.6667, 0.2303], ["Ga", 0.3333, 0.1667, 0.2303], ["Ga", 0.5, 0.5, 0.2303], ["Ga", 0.6667, 0.8333, 0.2303], ["Ga", 0.5, 0.0, 0.2303], ["Ga", 0.6667, 0.3333, 0.2303], ["Ga", 0.8333, 0.6667, 0.2303], ["Ga", 0.8333, 0.1667, 0.2303], ["N", 0.1667, 0.6667, 0.2444], ["N", 0.3333, 1.0, 0.2444], ["N", 0.1667, 0.1667, 0.2444], ["N", 0.3333, 0.5, 0.2444], ["N", 0.5, 0.8333, 0.2444], ["N", 0.5, 0.3333, 0.2444], ["N", 0.6667, 0.6667, 0.2444], ["N", 0.8333, 1.0, 0.2444], ["N", 0.6667, 0.1667, 0.2444], ["N", 0.8333, 0.5, 0.2444], ["N", 0.0, 0.8333, 0.2444], ["N", 1.0, 0.3333, 0.2444], ["H", 0.3333, 1.0, 0.2671], ["H", 0.1667, 0.1667, 0.2671], ["H", 0.3333, 0.5, 0.2671], ["H", 0.5, 0.8333, 0.2671], ["H", 0.6667, 0.6667, 0.2671], ["H", 0.6667, 0.1667, 0.2671], ["H", 0.8333, 0.5, 0.2671], ["H", 0.0, 0.8333, 0.2671], ["H", 1.0, 0.3333, 0.2671], ["O", 0.1383, 0.3105, 0.9598], ["Ta", 0.3372, 0.8412, 0.6889], ["O", 0.1537, 0.17, 0.8713], ["O", 0.8283, 0.1914, 0.961], ["O", 0.5537, 0.9885, 0.7703], ["O", 0.6723, 0.3702, 0.9528], ["O", 0.1398, 0.3827, 0.9028], ["Ta", 0.4869, 0.656, 0.6852], ["O", 0.4967, 0.0137, 0.6627], ["O", 0.9872, 0.6049, 0.847], ["O", 0.9673, 0.4777, 0.661], ["O", 0.8238, 0.0726, 0.8033], ["O", 0.4633, 0.8071, 0.7158], ["O", 0.1693, 0.328, 0.7477], ["Ta", 0.7066, 0.5459, 0.6994], ["O", 0.3554, 0.8657, 0.9033], ["O", 0.6224, 0.0724, 0.8834], ["Ta", 0.9878, 0.3278, 0.9397], ["Ta", 0.7816, 0.807, 0.8709], ["O", 0.0335, 0.999, 0.6625], ["O", 0.4502, 0.4645, 0.9598], ["O", 0.3399, 0.1374, 0.9619], ["La", 0.6861, 0.9784, 0.9259], ["O", 0.883, 0.8511, 0.9085], ["O", 0.5669, 0.929, 0.836], ["La", 0.1175, 0.6096, 0.8873], ["O", 0.8375, 0.0083, 0.8651], ["O", 0.183, 0.8472, 0.9596], ["O", 0.365, 0.0228, 0.7086], ["O", 0.8651, 0.6973, 0.9604], ["O", 0.0317, 0.4907, 0.9606], ["O", 0.4506, 0.1587, 0.9109], ["O", 0.671, 0.3186, 0.6608], ["O", 0.0235, 0.6184, 0.7882], ["O", 0.505, 0.2611, 0.7844], ["La", 0.6752, 0.3294, 0.9031], ["O", 0.3572, 0.1638, 0.6623], ["O", 0.94, 0.2639, 0.8496], ["O", 0.492, 0.989, 0.9579], ["O", 0.9033, 0.3697, 0.9071], ["La", 0.1857, 0.0552, 0.8314], ["O", 0.6744, 0.1967, 0.709], ["O", 0.695, 0.2256, 0.831], ["O", 0.6429, 0.7934, 0.7625], ["Ta", 0.6755, 0.3442, 0.803], ["Ta", 0.0198, 0.2167, 0.8803], ["O", 0.8344, 0.4893, 0.7113], ["Ta", 0.8261, 0.8489, 0.7526], ["Ta", 0.4399, 0.9384, 0.8644], ["O", 0.0904, 0.9155, 0.7203], ["Ta", 0.4753, 0.8137, 0.7614], ["O", 0.5434, 0.3528, 0.7075], ["O", 0.5724, 0.3712, 0.8438], ["O", 0.824, 0.7144, 0.7245], ["O", 0.7325, 0.6048, 0.8833], ["Ta", 0.1749, 0.0227, 0.6877], ["O", 0.2015, 0.8753, 0.6633], ["O", 0.2193, 0.2014, 0.706], ["La", 0.6482, 0.6208, 0.9346], ["O", 0.795, 0.337, 0.7759], ["O", 0.2225, 0.2662, 0.8039], ["O", 0.1828, 0.991, 0.9145], ["O", 0.0174, 0.6972, 0.9117], ["O", 0.6543, 0.6928, 0.8405], ["O", 0.6484, 0.8104, 0.9596], ["O", 0.2909, 0.7539, 0.847], ["O", 0.3535, 0.7137, 0.6613], ["O", 0.8308, 0.1869, 0.6613], ["O", 0.3958, 0.6963, 0.7979], ["O", 0.4389, 0.4973, 0.7776], ["La", 0.9488, 0.2504, 0.7687], ["O", 0.6261, 0.7787, 0.8956], ["O", 0.0198, 0.9857, 0.9607], ["O", 0.3774, 0.4901, 0.8451], ["O", 0.7711, 0.6167, 0.6624], ["O", 0.1836, 0.7058, 0.7067], ["Ta", 0.1574, 0.3403, 0.7039], ["O", 0.9785, 0.3273, 0.7137], ["Ta", 0.5529, 0.5102, 0.8601], ["Ta", 0.3467, 0.9996, 0.9341], ["O", 0.9276, 0.8187, 0.7815], ["O", 0.4702, 0.5158, 0.6599], ["O", 0.9325, 0.1368, 0.9164], ["O", 0.5756, 0.606, 0.7141], ["O", 0.1554, 0.8413, 0.8134], ["Ta", 0.2166, 0.6995, 0.8048], ["O", 0.6333, 0.8016, 0.6636], ["O", 0.1505, 0.4932, 0.8047], ["O", 0.9057, 0.0324, 0.7437], ["O", 0.3026, 0.5193, 0.7046], ["Ta", 0.0163, 0.8437, 0.9345], ["O", 0.9471, 0.8439, 0.8439], ["O", 0.2724, 0.7747, 0.7654], ["O", 0.4818, 0.4353, 0.8983], ["La", 0.3763, 0.3047, 0.7508], ["Ta", 0.3083, 0.4625, 0.8063], ["Ta", 0.5227, 0.1807, 0.6879], ["O", 0.7658, 0.5462, 0.8061], ["Ta", 0.7493, 0.0889, 0.8376], ["O", 0.14, 0.3213, 0.6624], ["Ta", 0.8474, 0.3291, 0.6854], ["La", 0.0272, 0.6914, 0.7401], ["O", 0.3755, 0.0475, 0.8497], ["Ta", 0.9447, 0.6965, 0.8184], ["La", 0.2925, 0.2694, 0.9274]]}, "structure_after_r2scan": {"lattice_angstrom": [[9.567, 5.524, 0.0], [-9.567, 5.524, 0.0], [0.0, 0.0, 45.117]], "sites_fractional": [["Ga", 0.9939, 0.4949, 0.6202], ["Ga", 0.1652, 0.8336, 0.6228], ["Ga", 0.999, 0.9974, 0.6218], ["Ga", 0.1591, 0.328, 0.6227], ["Ga", 0.3303, 0.6685, 0.6212], ["Ga", 0.3314, 0.1639, 0.6218], ["Ga", 0.4984, 0.4993, 0.6218], ["Ga", 0.661, 0.8289, 0.6228], ["Ga", 0.4974, 0.9989, 0.6224], ["Ga", 0.6631, 0.3298, 0.6192], ["Ga", 0.8254, 0.6597, 0.622], ["Ga", 0.8304, 0.164, 0.6202], ["N", 0.1623, 0.6655, 0.6084], ["N", 0.3304, 0.9972, 0.6073], ["N", 0.1654, 0.1649, 0.6078], ["N", 0.3287, 0.4988, 0.6091], ["N", 0.4977, 0.8335, 0.6076], ["N", 0.496, 0.3324, 0.6076], ["N", 0.6631, 0.6654, 0.6072], ["N", 0.8304, 0.9947, 0.6088], ["N", 0.6619, 0.1622, 0.6065], ["N", 0.8284, 0.4974, 0.6064], ["N", 0.9956, 0.8272, 0.6087], ["N", 0.9973, 0.3304, 0.6064], ["Ga", 0.1662, 0.6671, 0.5646], ["Ga", 0.3333, 0.9996, 0.5645], ["Ga", 0.1668, 0.1668, 0.5646], ["Ga", 0.3325, 0.4996, 0.565], ["Ga", 0.5003, 0.8341, 0.5645], ["Ga", 0.4991, 0.3333, 0.5643], ["Ga", 0.6664, 0.6667, 0.5644], ["Ga", 0.8328, 0.9988, 0.5648], ["Ga", 0.6656, 0.1655, 0.5638], ["Ga", 0.8328, 0.5002, 0.5638], ["Ga", 0.9995, 0.8321, 0.5649], ["Ga", 0.0001, 0.333, 0.5639], ["N", 0.0, 0.5, 0.5501], ["N", 0.1667, 0.8333, 0.5501], ["N", 0.0, 0.0, 0.5501], ["N", 0.1667, 0.3333, 0.5501], ["N", 0.3333, 0.6667, 0.5501], ["N", 0.3333, 0.1667, 0.5501], ["N", 0.5, 0.5, 0.5501], ["N", 0.6667, 0.8333, 0.5501], ["N", 0.5, 0.0, 0.5501], ["N", 0.6667, 0.3333, 0.5501], ["N", 0.8333, 0.6667, 0.5501], ["N", 0.8333, 0.1667, 0.5501], ["Ga", 0.0, 0.5, 0.5067], ["Ga", 0.1667, 0.8333, 0.5067], ["Ga", 0.0, 0.0, 0.5067], ["Ga", 0.1667, 0.3333, 0.5067], ["Ga", 0.3333, 0.6667, 0.5067], ["Ga", 0.3333, 0.1667, 0.5067], ["Ga", 0.5, 0.5, 0.5067], ["Ga", 0.6667, 0.8333, 0.5067], ["Ga", 0.5, 0.0, 0.5067], ["Ga", 0.6667, 0.3333, 0.5067], ["Ga", 0.8333, 0.6667, 0.5067], ["Ga", 0.8333, 0.1667, 0.5067], ["N", 0.1667, 0.6667, 0.4926], ["N", 0.3333, 1.0, 0.4926], ["N", 0.1667, 0.1667, 0.4926], ["N", 0.3333, 0.5, 0.4926], ["N", 0.5, 0.8333, 0.4926], ["N", 0.5, 0.3333, 0.4926], ["N", 0.6667, 0.6667, 0.4926], ["N", 0.8333, 1.0, 0.4926], ["N", 0.6667, 0.1667, 0.4926], ["N", 0.8333, 0.5, 0.4926], ["N", 0.0, 0.8333, 0.4926], ["N", 1.0, 0.3333, 0.4926], ["Ga", 0.1667, 0.6667, 0.4492], ["Ga", 0.3333, 1.0, 0.4492], ["Ga", 0.1667, 0.1667, 0.4492], ["Ga", 0.3333, 0.5, 0.4492], ["Ga", 0.5, 0.8333, 0.4492], ["Ga", 0.5, 0.3333, 0.4492], ["Ga", 0.6667, 0.6667, 0.4492], ["Ga", 0.8333, 1.0, 0.4492], ["Ga", 0.6667, 0.1667, 0.4492], ["Ga", 0.8333, 0.5, 0.4492], ["Ga", 0.0, 0.8333, 0.4492], ["Ga", 1.0, 0.3333, 0.4492], ["N", 0.0, 0.5, 0.435], ["N", 0.1667, 0.8333, 0.435], ["N", 0.0, 0.0, 0.435], ["N", 0.1667, 0.3333, 0.435], ["N", 0.3333, 0.6667, 0.435], ["N", 0.3333, 0.1667, 0.435], ["N", 0.5, 0.5, 0.435], ["N", 0.6667, 0.8333, 0.435], ["N", 0.5, 0.0, 0.435], ["N", 0.6667, 0.3333, 0.435], ["N", 0.8333, 0.6667, 0.435], ["N", 0.8333, 0.1667, 0.435], ["Ga", 0.0, 0.5, 0.3916], ["Ga", 0.1667, 0.8333, 0.3916], ["Ga", 0.0, 0.0, 0.3916], ["Ga", 0.1667, 0.3333, 0.3916], ["Ga", 0.3333, 0.6667, 0.3916], ["Ga", 0.3333, 0.1667, 0.3916], ["Ga", 0.5, 0.5, 0.3916], ["Ga", 0.6667, 0.8333, 0.3916], ["Ga", 0.5, 0.0, 0.3916], ["Ga", 0.6667, 0.3333, 0.3916], ["Ga", 0.8333, 0.6667, 0.3916], ["Ga", 0.8333, 0.1667, 0.3916], ["N", 0.1667, 0.6667, 0.3774], ["N", 0.3333, 1.0, 0.3774], ["N", 0.1667, 0.1667, 0.3774], ["N", 0.3333, 0.5, 0.3774], ["N", 0.5, 0.8333, 0.3774], ["N", 0.5, 0.3333, 0.3774], ["N", 0.6667, 0.6667, 0.3774], ["N", 0.8333, 1.0, 0.3774], ["N", 0.6667, 0.1667, 0.3774], ["N", 0.8333, 0.5, 0.3774], ["N", 0.0, 0.8333, 0.3774], ["N", 1.0, 0.3333, 0.3774], ["H", 0.3333, 1.0, 0.3548], ["H", 0.1667, 0.1667, 0.3548], ["H", 0.3333, 0.5, 0.3548], ["H", 0.5, 0.8333, 0.3548], ["H", 0.6667, 0.6667, 0.3548], ["H", 0.6667, 0.1667, 0.3548], ["H", 0.8333, 0.5, 0.3548], ["H", 0.0, 0.8333, 0.3548], ["H", 1.0, 0.3333, 0.3548], ["Ga", 0.0057, 0.5028, 0.0015], ["Ga", 0.1748, 0.8408, 0.0003], ["Ga", 0.0077, 0.0016, 0.9989], ["Ga", 0.1671, 0.3318, 0.0008], ["Ga", 0.3362, 0.6688, 0.0071], ["Ga", 0.3383, 0.1671, 0.0016], ["Ga", 0.4988, 0.4972, 0.9984], ["Ga", 0.672, 0.8354, 0.9993], ["Ga", 0.5049, 0.0054, 0.0006], ["Ga", 0.6709, 0.3412, 0.9948], ["Ga", 0.8447, 0.6717, 0.999], ["Ga", 0.8358, 0.1724, 0.0017], ["N", 0.1712, 0.6722, 0.015], ["N", 0.3394, 0.0019, 0.0157], ["N", 0.1715, 0.1687, 0.0147], ["N", 0.3345, 0.5007, 0.0144], ["N", 0.5049, 0.8363, 0.0142], ["N", 0.5053, 0.3367, 0.0137], ["N", 0.6705, 0.6661, 0.0125], ["N", 0.8387, 0.0035, 0.0132], ["N", 0.669, 0.1739, 0.0137], ["N", 0.8381, 0.5024, 0.0133], ["N", 0.0068, 0.8357, 0.015], ["N", 0.004, 0.3353, 0.0158], ["Ga", 0.1656, 0.6677, 0.0584], ["Ga", 0.3339, 0.0002, 0.058], ["Ga", 0.1669, 0.1662, 0.0575], ["Ga", 0.3336, 0.4981, 0.0581], ["Ga", 0.5025, 0.8358, 0.0581], ["Ga", 0.5018, 0.3339, 0.0567], ["Ga", 0.6674, 0.666, 0.0564], ["Ga", 0.8349, 0.0007, 0.0569], ["Ga", 0.6669, 0.1691, 0.0569], ["Ga", 0.8325, 0.4997, 0.0566], ["Ga", 0.0004, 0.8335, 0.0575], ["Ga", 0.0005, 0.3333, 0.0582], ["N", 0.0, 0.5, 0.0718], ["N", 0.1667, 0.8333, 0.0718], ["N", 0.0, 0.0, 0.0718], ["N", 0.1667, 0.3333, 0.0718], ["N", 0.3333, 0.6667, 0.0718], ["N", 0.3333, 0.1667, 0.0718], ["N", 0.5, 0.5, 0.0718], ["N", 0.6667, 0.8333, 0.0718], ["N", 0.5, 0.0, 0.0718], ["N", 0.6667, 0.3333, 0.0718], ["N", 0.8333, 0.6667, 0.0718], ["N", 0.8333, 0.1667, 0.0718], ["Ga", 0.0, 0.5, 0.1151], ["Ga", 0.1667, 0.8333, 0.1151], ["Ga", 0.0, 0.0, 0.1151], ["Ga", 0.1667, 0.3333, 0.1151], ["Ga", 0.3333, 0.6667, 0.1151], ["Ga", 0.3333, 0.1667, 0.1151], ["Ga", 0.5, 0.5, 0.1151], ["Ga", 0.6667, 0.8333, 0.1151], ["Ga", 0.5, 0.0, 0.1151], ["Ga", 0.6667, 0.3333, 0.1151], ["Ga", 0.8333, 0.6667, 0.1151], ["Ga", 0.8333, 0.1667, 0.1151], ["N", 0.1667, 0.6667, 0.1293], ["N", 0.3333, 1.0, 0.1293], ["N", 0.1667, 0.1667, 0.1293], ["N", 0.3333, 0.5, 0.1293], ["N", 0.5, 0.8333, 0.1293], ["N", 0.5, 0.3333, 0.1293], ["N", 0.6667, 0.6667, 0.1293], ["N", 0.8333, 1.0, 0.1293], ["N", 0.6667, 0.1667, 0.1293], ["N", 0.8333, 0.5, 0.1293], ["N", 0.0, 0.8333, 0.1293], ["N", 1.0, 0.3333, 0.1293], ["Ga", 0.1667, 0.6667, 0.1727], ["Ga", 0.3333, 1.0, 0.1727], ["Ga", 0.1667, 0.1667, 0.1727], ["Ga", 0.3333, 0.5, 0.1727], ["Ga", 0.5, 0.8333, 0.1727], ["Ga", 0.5, 0.3333, 0.1727], ["Ga", 0.6667, 0.6667, 0.1727], ["Ga", 0.8333, 1.0, 0.1727], ["Ga", 0.6667, 0.1667, 0.1727], ["Ga", 0.8333, 0.5, 0.1727], ["Ga", 0.0, 0.8333, 0.1727], ["Ga", 1.0, 0.3333, 0.1727], ["N", 0.0, 0.5, 0.1869], ["N", 0.1667, 0.8333, 0.1869], ["N", 0.0, 0.0, 0.1869], ["N", 0.1667, 0.3333, 0.1869], ["N", 0.3333, 0.6667, 0.1869], ["N", 0.3333, 0.1667, 0.1869], ["N", 0.5, 0.5, 0.1869], ["N", 0.6667, 0.8333, 0.1869], ["N", 0.5, 0.0, 0.1869], ["N", 0.6667, 0.3333, 0.1869], ["N", 0.8333, 0.6667, 0.1869], ["N", 0.8333, 0.1667, 0.1869], ["Ga", 0.0, 0.5, 0.2303], ["Ga", 0.1667, 0.8333, 0.2303], ["Ga", 0.0, 0.0, 0.2303], ["Ga", 0.1667, 0.3333, 0.2303], ["Ga", 0.3333, 0.6667, 0.2303], ["Ga", 0.3333, 0.1667, 0.2303], ["Ga", 0.5, 0.5, 0.2303], ["Ga", 0.6667, 0.8333, 0.2303], ["Ga", 0.5, 0.0, 0.2303], ["Ga", 0.6667, 0.3333, 0.2303], ["Ga", 0.8333, 0.6667, 0.2303], ["Ga", 0.8333, 0.1667, 0.2303], ["N", 0.1667, 0.6667, 0.2444], ["N", 0.3333, 1.0, 0.2444], ["N", 0.1667, 0.1667, 0.2444], ["N", 0.3333, 0.5, 0.2444], ["N", 0.5, 0.8333, 0.2444], ["N", 0.5, 0.3333, 0.2444], ["N", 0.6667, 0.6667, 0.2444], ["N", 0.8333, 1.0, 0.2444], ["N", 0.6667, 0.1667, 0.2444], ["N", 0.8333, 0.5, 0.2444], ["N", 0.0, 0.8333, 0.2444], ["N", 1.0, 0.3333, 0.2444], ["H", 0.3333, 1.0, 0.2671], ["H", 0.1667, 0.1667, 0.2671], ["H", 0.3333, 0.5, 0.2671], ["H", 0.5, 0.8333, 0.2671], ["H", 0.6667, 0.6667, 0.2671], ["H", 0.6667, 0.1667, 0.2671], ["H", 0.8333, 0.5, 0.2671], ["H", 0.0, 0.8333, 0.2671], ["H", 1.0, 0.3333, 0.2671], ["O", 0.1524, 0.3172, 0.96], ["Ta", 0.3242, 0.8274, 0.6912], ["O", 0.1819, 0.1948, 0.8739], ["O", 0.8405, 0.2054, 0.9611], ["O", 0.6265, 0.0068, 0.7644], ["O", 0.6826, 0.3783, 0.9551], ["O", 0.1521, 0.3938, 0.9045], ["Ta", 0.4794, 0.6485, 0.686], ["O", 0.4825, 0.9988, 0.6637], ["O", 0.9794, 0.6238, 0.8437], ["O", 0.9558, 0.4668, 0.6595], ["O", 0.8731, 0.1022, 0.8051], ["O", 0.4632, 0.793, 0.7156], ["O", 0.1318, 0.3003, 0.7471], ["Ta", 0.6808, 0.529, 0.6951], ["O", 0.4252, 0.9168, 0.904], ["O", 0.6689, 0.1237, 0.8791], ["Ta", 0.0058, 0.342, 0.9403], ["Ta", 0.8178, 0.8374, 0.87], ["O", 0.026, 0.9891, 0.6618], ["O", 0.4698, 0.4872, 0.9583], ["O", 0.3515, 0.1523, 0.9616], ["La", 0.6846, 0.0004, 0.9258], ["O", 0.919, 0.8688, 0.9065], ["O", 0.6035, 0.9676, 0.8342], ["La", 0.1075, 0.5932, 0.8795], ["O", 0.8747, 0.0384, 0.8635], ["O", 0.204, 0.8583, 0.9598], ["O", 0.3463, 0.0082, 0.7092], ["O", 0.8753, 0.6995, 0.9585], ["O", 0.048, 0.4999, 0.9626], ["O", 0.4729, 0.1821, 0.9122], ["O", 0.6504, 0.3067, 0.6601], ["O", 0.0754, 0.6615, 0.7869], ["O", 0.543, 0.3089, 0.7791], ["La", 0.6979, 0.3577, 0.9063], ["O", 0.3417, 0.1471, 0.6624], ["O", 0.9648, 0.3004, 0.8533], ["O", 0.5071, 0.0053, 0.9597], ["O", 0.923, 0.3948, 0.9089], ["La", 0.2163, 0.0889, 0.8329], ["O", 0.6611, 0.1793, 0.7079], ["O", 0.7396, 0.2543, 0.8182], ["O", 0.6794, 0.794, 0.7585], ["Ta", 0.7141, 0.3896, 0.7965], ["Ta", 0.0337, 0.2247, 0.8814], ["O", 0.8001, 0.4576, 0.7065], ["Ta", 0.8634, 0.8518, 0.7446], ["Ta", 0.4784, 0.9766, 0.863], ["O", 0.0504, 0.8895, 0.7191], ["Ta", 0.5202, 0.8239, 0.7605], ["O", 0.5212, 0.3348, 0.7076], ["O", 0.6371, 0.4147, 0.8384], ["O", 0.8105, 0.6745, 0.7237], ["O", 0.7617, 0.6326, 0.8839], ["Ta", 0.1577, 0.0044, 0.6886], ["O", 0.1881, 0.8547, 0.6646], ["O", 0.2037, 0.1812, 0.7069], ["La", 0.6654, 0.6524, 0.9328], ["O", 0.8306, 0.3875, 0.7661], ["O", 0.2646, 0.2986, 0.8038], ["O", 0.2046, 0.9931, 0.9132], ["O", 0.0509, 0.7045, 0.911], ["O", 0.6984, 0.7171, 0.839], ["O", 0.6636, 0.8338, 0.959], ["O", 0.3264, 0.7948, 0.8467], ["O", 0.3371, 0.696, 0.6631], ["O", 0.8136, 0.1701, 0.66], ["O", 0.4416, 0.7254, 0.7986], ["O", 0.4234, 0.5179, 0.7696], ["La", 0.8725, 0.192, 0.7592], ["O", 0.6619, 0.8153, 0.8938], ["O", 0.0363, 0.9846, 0.9602], ["O", 0.426, 0.5197, 0.8422], ["O", 0.7815, 0.622, 0.6617], ["O", 0.1796, 0.6996, 0.7124], ["Ta", 0.1403, 0.3207, 0.7045], ["O", 0.9687, 0.3326, 0.7112], ["Ta", 0.597, 0.5354, 0.8577], ["Ta", 0.3673, 0.0186, 0.9342], ["O", 0.9616, 0.8557, 0.7781], ["O", 0.4982, 0.507, 0.6631], ["O", 0.9389, 0.1496, 0.9169], ["O", 0.5752, 0.6094, 0.7143], ["O", 0.189, 0.8772, 0.8136], ["Ta", 0.265, 0.7464, 0.8039], ["O", 0.6183, 0.7892, 0.6624], ["O", 0.1941, 0.5428, 0.8118], ["O", 0.8986, 0.0232, 0.7318], ["O", 0.3001, 0.4916, 0.7045], ["Ta", 0.0383, 0.8449, 0.9338], ["O", 0.9806, 0.8789, 0.8417], ["O", 0.3408, 0.8305, 0.7671], ["O", 0.5134, 0.4506, 0.8954], ["La", 0.3621, 0.308, 0.7516], ["Ta", 0.3355, 0.4951, 0.8058], ["Ta", 0.5063, 0.1681, 0.6885], ["O", 0.8109, 0.5911, 0.7947], ["Ta", 0.7863, 0.1295, 0.8366], ["O", 0.1267, 0.3051, 0.6624], ["Ta", 0.8313, 0.3169, 0.6831], ["La", 0.9781, 0.6126, 0.7402], ["O", 0.4126, 0.0865, 0.8494], ["Ta", 0.9812, 0.7397, 0.814], ["La", 0.3205, 0.2942, 0.9262]]}, "definitions": "The barrier for holes is the channel's valence edge less the insulator's, and that for electrons is the insulator's conduction edge less the channel's. By our own rule, the glass's valence edge passes over one filled level for every 20 anions, which in oxides usually puts it 0.2 to 0.7 eV under the highest, and with nitrogen can put it further. Its conduction edge passes over up to as many empty levels that are spread over fewer than ten atoms.", "run_times": ["r²SCAN and HSE06 on the channel's crystal (4 atoms): 11 s on 16 vCPUs (Intel Xeon).", "melt, quench and vibrations of the glass with PET-MAD, 6 runs (96 atoms): 793 to 2,011 s each on 4 vCPUs (AMD EPYC, Intel Xeon).", "r²SCAN relaxation of the glass in the DFT code, 6 runs (96 atoms): 142 to 574 s each on 16 vCPUs (AMD EPYC, Intel Xeon).", "levels of the glass in the DFT code, once with HSE06 and twice with dielectric-dependent PBE0, 6 runs (96 atoms): 222 to 411 s each on 16 vCPUs (AMD EPYC, Intel Xeon).", "melt and quench of the insulator on the channel with PET-MAD, 10 runs (273 atoms): 825 to 3,302 s each on 16 vCPUs (AMD EPYC, Intel Xeon).", "r²SCAN relaxation of the stack in the DFT code, 10 runs (363 atoms): 360 to 1,024 s each on 16 vCPUs (AMD EPYC, Intel Xeon)."]}